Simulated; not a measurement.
{"what": "Modifying a surface, as before an etch: N replaced by 3 Cl, on a rearranged form of bare β-Si₃N₄(0001)", "coverage": "2 exchanges in the cell, which is 1.3 per nm², or 2/3 for each (1×1) cell of the unreconstructed face", "series": "The coverage changes, through 1, 2, 3, 4 and 6 in the cell.", "method": "Plane-wave PAW DFT in our DFT code, with a smooth cutoff centred on 570 eV, a Γ-centred 2×2 mesh, a dipole correction, and Gaussian smearing of 0.02 eV, extrapolated to zero. Slabs and gases were relaxed in r²SCAN+rVV10. RPBE, rev-vdW-DF2 and HSE06 are single points on the r²SCAN+rVV10 structures and lattice, and of those only rev-vdW-DF2 has dispersion. The cell keeps the untreated lattice, so a modified layer can be strained. Energies have no zero-point, thermal or spin–orbit terms, and none is a barrier. Each slab's energy had a search for lower electronic states, spin-polarised ones included (a lighter one in HSE06). Each gas is the lowest of a few shapes, in each functional's own lowest spin, which needn't be the measured ground state.", "starting_surface": "H₁₈N₆₀Si₄₅, over 149.9 Å². The slab was cut from the bulk crystal, with five atomic planes. Its lowest layers are held at the bulk's places, and their cut bonds are capped with H. Its top was annealed with the learned potential PET-MAD-S 1.6, and r²SCAN+rVV10 then chose among several forms. This is the cleaved face, whose threefold Si and twofold N atoms have states in the gap. The crystal's own narrow channels run straight through the slab, to its held back. All that, and any count in its name, describes the surface as it was first made. A further search with nothing added, on learned potentials and then in DFT, found a rearranged form, which is the start here. Its energy against the first, in eV a cell, is -1.51 in r²SCAN+rVV10, -1.93 in RPBE and -1.71 in rev-vdW-DF2. Back bonds broken: 3 Si–N. New ones: 9 Si–N. Pairs of tetrahedra that share an edge, which may be unusually reactive: 9, against 0 at first. Atoms other than H, N, O, S and halogens that lie over 1.2 Å from the first places that they best match: 3 Si (up to 2.2 Å). A real surface needn't have this form.", "search": "Basin hopping with short anneals, on the learned potentials PET-MAD-XS and PET-MAD-S (1.6), which have no spin, tried 5,686 structures, with the added atoms on the surface, in its bonds and beneath it. From the lowest, 200 more were tried on another learned potential. The lowest from a search that began on the surface as it was first made was a start and a candidate too. The lowest structures with other added elements were also tried here, first on a learned potential. The surface's own atoms could move, but none was added or lost beyond the exchange, which fixes only the net composition. A structure didn't count if a molecule had come off, if two like added atoms had bonded, if one lay among the held atoms, or if it stood over 6 Å above the starting top. DFT calculated 18 of them and relaxed 5, with PET-MAD-S choosing the optimiser's steps. The lowest in this cell needn't be the real surface's form, nor one that it can reach.", "known_errors": "This surface's values haven't been checked against measurements. On elemental metals, r²SCAN+rVV10 overbound 14 measured adatoms by a mean 12% of their bonds (0.41 eV), and RPBE erred by 5%. Against nine measured enthalpies of reactions among main-group gases, the bare electronic energies were off by a mean 2% (0.16 eV) in r²SCAN+rVV10, 8% in RPBE, 5% in rev-vdW-DF2 and 2% in HSE06. Against four of tungsten's fluorides, which also lack spin–orbit coupling, r²SCAN+rVV10 overbound by a mean 7% (0.9 eV). Removal energies haven't been checked against measurements, and aren't etch rates. They can jump by several eV between coverages, with how well the hole heals. Of about 1,600 whose remaining atoms another calculation also reached, a fifth were over 10% lower with the rest in its lowest known form. RPBE's removal energies can be far below the others'. In one test each on Si, TiN and HfO₂, relaxing the slabs in RPBE at its own volume raised them by 1, 5 and 19% (up to 0.65 eV), which closed under a fifth of that difference. A second search, twice as hard and from another seed, ended over 0.05 eV a cell above or below the first in 3 of 78 plain overlayers, and in 33 of 76 rebuilt layers. Those 33 differed by a median 3% of the mean reaction energy (0.04 eV), and four by over 10%. On the same structures and one k-point, VASP differed from our DFT code by a mean 0.7% in both 173 reaction energies (0.01 eV) and 100 removal energies (0.03 eV). Lower structures can still have been missed. A rebuilt layer's shift of levels depends on the structure that its search ended in, which all the methods share. In 76 such layers a second search moved it by a mean 22% (0.24 eV) in r²SCAN+rVV10, and by up to 2 eV, with a change of sign. It moved 78 plain overlayers' shifts by a mean 4%, and seven of those by 0.05 to 0.5 eV.", "lowest_structure_in_r²SCAN+rVV10": "Back bonds broken in the cell, besides those of the atoms that were exchanged: 5. Added atoms that lie beneath a neighbour: 0. Atoms other than H, N, O, S and halogens that lie over 1.2 Å from the starting places that they best match: 4 Si (up to 1.7 Å). New bonds among the surface's own atoms: 5 Si–N. These changes count from the rearranged start. Of the back bonds of the surface as it was first made it breaks fewer (4), so some may only undo that rearrangement.", "reaction_energies_eV (negative is downhill)": [{"reaction": "N(surface) + 3 HCl(g) → 3 Cl(surface) + NH₃(g)", "mean_from_the_starting_surface": {"r²SCAN+rVV10": -7.4, "RPBE": -5.96, "rev-vdW-DF2": -6.76, "HSE06": -6.99}, "methods_on_its_sign": "they agree", "mean_from_1_to_2_in_the_cell": {"r²SCAN+rVV10": -8.16, "RPBE": -6.64, "rev-vdW-DF2": -7.61, "HSE06": -7.74}}, {"reaction": "N(surface) + 3/2 Cl₂(g) → 3 Cl(surface) + 1/2 N₂(g)", "mean_from_the_starting_surface": {"r²SCAN+rVV10": -9.29, "RPBE": -7.88, "rev-vdW-DF2": -8.5, "HSE06": -8.82}, "methods_on_its_sign": "they agree"}], "taking_off_an_atom": {"about": "The energy to take one atom of the surface into the gas, alone or with ligands from within 5 Å. PET-MAD-S ranked up to 12 unlike atoms that have enough within that reach, mostly with only their own and the nearest others, and DFT relaxed what the easiest of those left behind. That had no further search, so each value is an upper bound on its reaction's energy in this cell. A lone atom was taken from a modified site. Bonds and moves are net changes, since a like atom can drop into the hole. Only these products were tried.", "from_this_surface": [{"leaves_as": "SiCl₄(g)", "its_unpaired_electrons_in_r²SCAN+rVV10": 0, "energy_eV": {"r²SCAN+rVV10": 10.06, "RPBE": 7.8, "rev-vdW-DF2": 9.38, "HSE06": 9.44}, "methods_on_the_sign": "they agree", "bonds_cut": {"Si–N": 3, "Si–Cl": 3}, "its_ligands": "It had 1 of its 4 ligands, and took 3 from other atoms.", "atoms_tried": 5, "largest_move_of_the_rest_Å": 0.57}]}, "the_modified_layer": {"about": "All in r²SCAN+rVV10, as means over each group. For the surface's own atoms, two numbers are the values before and after the modification. Bonds are judged by distance. A back bond joins two of the starting surface's atoms, other than H and terminal groups, and counts as broken once it's 25% longer or another atom has gone into it. ICOHP (more negative for a stronger covalent bond, and not a bond energy) and the bond order ICOBI come from our DFT code's own, still provisional projection, and compare only between bonds of the same elements. Bader's charges are left out where their basins are in doubt. Löwdin's depend on the projection, and show only trends.", "added_atoms": [{"atoms": "6 Cl, bonded to 1 Si", "height_over_those_Å": 1.74, "Bader_charge_e": -0.78, "Löwdin_charge_e": -0.21, "Cl–Si": {"length_Å": 2.029, "ICOHP_eV": -8.01, "ICOBI": 0.91}}], "lowest_and_highest_added_atom_over_the_starting_top_Å": [1.12, 1.27], "mean_distance_to_the_nearest_like_added_atom_Å": {"Cl": 3.67}, "the_surface's_atoms": [{"atoms": "6 Si, bonded to 1 Cl of the added atoms", "rise_Å": 0.17, "Bader_charge_e": [3.09, 3.16], "change_of_Löwdin_charge_e": -0.06, "back_bonds_an_atom": {"before": 3.7, "kept": 2.7, "broken": 0.3, "lost_in_the_exchange": 0.7, "new": {"N": 0.3}}, "kept_back_bonds": {"to": "N", "length_Å": [1.771, 1.728], "ICOHP_eV": [-7.5, -7.94], "ICOBI": [0.774, 0.794]}}], "broken_back_bonds_in_the_cell": 5}, "levels_eV": {"about": "The edges are the highest filled and lowest empty levels on the mesh, from the vacuum over the top face. The whole slab's are often states of its untreated back, so the upper half's take only levels with a third or more of their weight above about the starting slab's middle, and can jump by 1 eV or more as a level crosses that share. They are a thin slab's, which may be surface states, and aren't the bulk's ionisation energy or electron affinity.", "edges": {"r²SCAN+rVV10": {"before": {"whole_slab": [-6.38, -3.11], "upper_half": [-6.38, -3.11]}, "after": {"whole_slab": [-6.82, -3.45], "upper_half": [-6.82, -3.45]}}, "HSE06": {"before": {"whole_slab": [-6.97, -2.82], "upper_half": [-6.97, -2.82]}, "after": {"whole_slab": [-7.44, -3.18], "upper_half": [-7.44, -3.18]}}}, "rise_of_the_vacuum_level_over_the_held_atoms'_potential": {"r²SCAN+rVV10": 0.29, "RPBE": 0.31, "rev-vdW-DF2": 0.25, "HSE06": 0.32}}, "other_structures": {"others_that_r²SCAN+rVV10_relaxed_to_within_0.01_to_0.2_eV_a_cell": 1}, "structure": {"about": "Relaxed in r²SCAN+rVV10, in Cartesian Å, and without its 60 deepest atoms.", "cell": [[13.158, 0.0, 0.0], [-6.579, 11.395, 0.0], [0.0, 0.0, 27.0]], "added": ["Cl 2.20 9.14 10.76", "Cl 3.90 4.80 10.74", "Cl 1.99 1.74 10.69", "Cl 6.75 8.65 10.68", "Cl 0.56 4.78 10.67", "Cl -2.71 8.49 10.61"], "others": ["N 9.45 0.60 9.53", "Si 1.01 1.11 9.01", "N -0.63 1.58 8.98", "Si -1.58 8.10 8.97", "Si 0.48 5.86 8.97", "Si 4.77 4.66 8.93", "Si 1.44 8.69 8.93", "N 8.38 3.14 8.92", "Si 6.68 9.66 8.90", "Si 11.01 0.48 8.89", "Si 8.27 1.46 8.86", "N -1.17 6.47 8.85", "N -0.21 9.20 8.83", "N 6.17 5.70 8.81", "N -5.20 10.81 8.80", "N 5.02 10.25 8.76", "N 1.74 6.97 8.75", "N 5.65 3.23 8.60", "Si 7.15 4.31 8.47", "N 4.45 0.12 7.84", "N 4.36 7.61 7.75", "N -2.16 3.85 7.70", "Si 5.33 1.75 7.66", "N 7.00 1.14 7.64", "Si 5.97 7.00 7.63", "N 3.76 5.00 7.61", "N 6.86 8.53 7.60", "N 2.33 9.34 7.60", "Si 4.10 9.30 7.60", "Si -3.94 11.24 7.60", "N 1.98 1.47 7.58", "Si 2.99 6.58 7.57", "Si -1.11 10.07 7.57", "Si -1.20 2.39 7.53", "N -2.28 8.75 7.52", "Si 9.32 3.63 7.52", "Si -1.42 5.39 7.51", "N 0.27 4.97 7.50", "N 8.38 5.06 7.44", "N 10.77 1.18 7.33", "N 4.71 2.47 6.16", "N -4.40 10.37 6.14", "Si 7.75 8.91 6.13", "Si 3.85 4.02 6.12", "Si -2.67 7.83 6.12", "Si 1.50 2.20 6.11", "N -1.96 6.23 6.11", "N -0.21 2.40 6.11", "N -0.18 10.00 6.10", "Si 1.56 9.84 6.10", "N 8.77 2.77 6.08", "N 6.38 6.30 6.08", "N -4.34 7.56 6.07", "Si 7.78 1.35 6.06", "N 4.51 10.01 6.06", "Si 8.09 6.01 6.06", "Si 1.17 5.10 6.05", "N 2.19 6.51 6.05", "Si 10.44 0.22 6.01", "N 2.19 3.74 5.96", "N 8.77 0.01 5.95"]}, "beyond_DFT": {"method": "The RPA is exact exchange and the random-phase approximation's correlation on PBEsol's orbitals, in our DFT code, as single points without spin on the r²SCAN+rVV10 structures, and rSE adds renormalised single excitations. The slabs have one shifted k-point, or 2×2 where that needed a large correction, and 10 Å or more of vacuum, and the response a cutoff of 200 eV, with our DFT code's own corrections for the mesh and that cutoff. A 2×2 mesh moved three such energies by at most 2%, and six with large corrections by 1 to 22% (about 0.02 eV at most). 400 eV moved three on Si(100) by about 1%. These values haven't been checked against measurements.", "k_mesh": "1×1", "reaction": "N(surface) + 3 HCl(g) → 3 Cl(surface) + NH₃(g)", "mean_from_the_starting_surface_eV": {"RPA": -7.07, "RPA+rSE": -6.95}}, "run_times": ["r²SCAN+rVV10 relaxation of the starting surface in our DFT code, with other functionals' single points, 2 runs (123 atoms): 472 to 1,099 s each on 16 vCPUs (AMD EPYC, Intel Xeon).", "r²SCAN+rVV10 relaxations of a gas in our DFT code, with other functionals' single points, 5 runs (2 to 5 atoms): 56 to 291 s each on 8 vCPUs (AMD EPYC).", "relaxations with the treatment undone, on the learned potential PET-MAD-S (1.6): 225 s on 16 vCPUs (AMD EPYC).", "HSE06 single points in our DFT code, from r²SCAN+rVV10's states, 2 runs (123 to 127 atoms): 32 to 53 s each on one H100.", "basin hopping on the learned potentials PET-MAD-XS and PET-MAD-S (1.6), 3 runs (127 atoms): 1,348 to 2,203 s each on 16 vCPUs (AMD EPYC, Intel Xeon).", "random changes to structures, with no calculation: 9 s on 4 vCPUs (AMD EPYC).", "relaxations with a learned potential, and not DFT, 4 runs (127 atoms): 1 to 22 s each on one shared H100.", "r²SCAN+rVV10 relaxations of a coverage's candidates in our DFT code, with other functionals' single points (127 atoms): 1,342 s on 16 vCPUs (AMD EPYC).", "r²SCAN+rVV10 relaxations of the surfaces that products leave behind, in our DFT code, with other functionals' single points (122 atoms): 1,029 s on 16 vCPUs (AMD EPYC).", "the RPA on PBEsol's orbitals, in our DFT code, 3 runs (2 to 127 atoms): 12 to 70 s each on one H100.", "the RPA on PBEsol's orbitals, in our DFT code (4 atoms): 11 s on one H200."]}